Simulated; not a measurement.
{"material": "amorphous Ga₁O₁.₂₉N₀.₁₄ on InAs", "family": "amorphous insulators on silicon, germanium and other cubic channels", "design": {"channel": "InAs", "host": "Ga", "guest": null, "share": 0.3, "nitrogen": 0.1}, "what": "one periodic stack of amorphous Ga₁O₁.₂₉N₀.₁₄ and InAs(001), with two interfaces", "formula": "Ga76In48As40N12O108", "method": "A stack is periodic, with two abrupt interfaces on InAs(001), and has no native oxide, interlayer, hydrogen or fixed charge. Both of the channel's faces end in In. The insulator has just enough extra anions to take the electrons of the faces' cut bonds. The insulator was melted and quenched between the faces by the learned potential PET-MAD, with every mass set to 25 u, under restraints that keep the channel whole, its back bonds free of anions, the anions apart and the film unpolarised. Then r²SCAN relaxed it for up to about eight steps at one k-point, with the channel's inner planes held, and lined up the two sides by the potentials at their atoms. The insulator's edges are medians over 6 cells of the glass alone, which PET-MAD quenched and r²SCAN relaxed. They are from PBE0 with 1/ε∞ of exact exchange, in one snapshot of PET-MAD's zero-point and 300 K vibrations. The channel's edges are HSE06's at r²SCAN's lattice, with the valence edge raised as spin–orbit coupling raises r²SCAN's. The code is our DFT code, but for the channel's lattice and spin–orbit shift and the glass's ε∞, which are VASP's.", "check_against_measurements": {"summary": "This method failed its check, against internal photoemission from one group on 12 channels and photoemission from seven groups on silicon. Between channels, a change in the insulator's conduction edge over the channel's valence edge was 0.68 eV off (root mean square), where 0.5 was allowed and predicting no change gives 0.70. A change of insulator was 0.69 eV off for electrons, against 0.64, and 0.87 for holes, against 0.92. Without silica, both were about twice as far off as predicting no change. Against internal photoemission, the conduction edges of insulators other than silica lay 0.5 eV too low on silicon, on average, and 0.5 eV too high on germanium. Barriers for holes were 0.7 eV too high on average, and Al₂O₃'s and HfO₂'s on silicon 0.9 to 2.3 eV too high. Nine of the alloy channels weren't compared, SiGe among them. The channel's gap, which the barrier for electrons subtracts, is unchecked, as are the density, the permittivity and the bonds.", "properties": {}}, "caveats": ["The potential feels no long-range field, and it sets where the ions near the interface end up, and so the interface's dipole. Melting eight pairs again in r²SCAN moved their mean barriers by up to 0.7 eV, and the standard errors leave that out.", "A stack has a gap if r²SCAN gives it over 0.3 eV at its one k-point. The others are averaged in, and the mean is unsound if they are the majority.", "By our own rule, a cell is partly crystallised if its cations' strongest Bragg peak is over half a perfect crystal's. Glassy ones have 0.15 to 0.4 of it, and some lie between.", "The hybrid's gaps of these glasses can miss those of real films by about 2 eV either way. Silica's is 9.9 eV against a measured 8.9 (Afanas'ev and Stesmans, 2000)."], "this_stack": {"electron_barrier_ev": 1.005, "hole_barrier_ev": 3.044, "r2scan_gap_at_one_k_point_ev": 1.096}, "mean_of_all_stacks": {"electron_barrier_ev": 1.185, "hole_barrier_ev": 2.867, "percent_with_a_gap": 100.0}, "partly_crystallised": false, "strongest_bragg_peak_of_the_cations": 0.17, "mean_atom_of_the_channel_faces": {"bonds_to_insulator_anions": 2.625, "bonds_to_insulator_cations": 0.5, "bonds_along_the_face": 0.0, "share_with_under_four_bonds": 0.0}, "largest_force_left_ev_angstrom": 0.104, "quench_ps": 14.7, "structure_from_learned_potential": {"lattice_angstrom": [[12.219, 0.0, 0.0], [0.0, 12.219, 0.0], [0.0, 0.0, 34.501]], "sites_fractional": [["In", 0.9963, 0.9841, 0.4488], ["In", 0.2599, 0.2733, 0.4405], ["In", 0.9921, 0.4982, 0.4267], ["In", 0.2904, 0.7782, 0.4547], ["In", 0.5172, 0.033, 0.44], ["In", 0.7586, 0.256, 0.4326], ["In", 0.4826, 0.4745, 0.4393], ["In", 0.7698, 0.7816, 0.4524], ["As", 0.1338, 0.3785, 0.3925], ["As", 0.3791, 0.1429, 0.396], ["As", 0.1347, 0.8722, 0.4046], ["As", 0.3819, 0.6356, 0.4003], ["As", 0.6225, 0.3769, 0.3941], ["As", 0.8894, 0.118, 0.3992], ["As", 0.6306, 0.8795, 0.4027], ["As", 0.8713, 0.6522, 0.3988], ["In", 0.0012, 0.2476, 0.3532], ["In", 0.2501, 0.0027, 0.3568], ["In", 0.0089, 0.7616, 0.3546], ["In", 0.2624, 0.5134, 0.3533], ["In", 0.5024, 0.254, 0.3503], ["In", 0.7542, 0.9999, 0.3558], ["In", 0.5079, 0.7552, 0.3554], ["In", 0.7547, 0.5109, 0.355], ["As", 0.125, 0.125, 0.3099], ["As", 0.375, 0.375, 0.3099], ["As", 0.125, 0.625, 0.3099], ["As", 0.375, 0.875, 0.3099], ["As", 0.625, 0.125, 0.3099], ["As", 0.875, 0.375, 0.3099], ["As", 0.625, 0.625, 0.3099], ["As", 0.875, 0.875, 0.3099], ["In", 0.0, 0.0, 0.2656], ["In", 0.25, 0.25, 0.2656], ["In", 0.0, 0.5, 0.2656], ["In", 0.25, 0.75, 0.2656], ["In", 0.5, 0.0, 0.2656], ["In", 0.75, 0.25, 0.2656], ["In", 0.5, 0.5, 0.2656], ["In", 0.75, 0.75, 0.2656], ["As", 0.125, 0.375, 0.2213], ["As", 0.375, 0.125, 0.2213], ["As", 0.125, 0.875, 0.2213], ["As", 0.375, 0.625, 0.2213], ["As", 0.625, 0.375, 0.2213], ["As", 0.875, 0.125, 0.2213], ["As", 0.625, 0.875, 0.2213], ["As", 0.875, 0.625, 0.2213], ["In", 0.0, 0.25, 0.1771], ["In", 0.25, 0.0, 0.1771], ["In", 0.0, 0.75, 0.1771], ["In", 0.25, 0.5, 0.1771], ["In", 0.5, 0.25, 0.1771], ["In", 0.75, 0.0, 0.1771], ["In", 0.5, 0.75, 0.1771], ["In", 0.75, 0.5, 0.1771], ["As", 0.125, 0.125, 0.1328], ["As", 0.375, 0.375, 0.1328], ["As", 0.125, 0.625, 0.1328], ["As", 0.375, 0.875, 0.1328], ["As", 0.625, 0.125, 0.1328], ["As", 0.875, 0.375, 0.1328], ["As", 0.625, 0.625, 0.1328], ["As", 0.875, 0.875, 0.1328], ["In", 0.0052, 0.998, 0.0856], ["In", 0.2512, 0.2461, 0.0872], ["In", 0.0049, 0.5002, 0.0888], ["In", 0.2468, 0.7568, 0.0851], ["In", 0.495, 0.9992, 0.0859], ["In", 0.7519, 0.248, 0.0897], ["In", 0.5025, 0.4974, 0.0907], ["In", 0.7492, 0.7547, 0.0883], ["As", 0.1343, 0.3815, 0.0431], ["As", 0.3637, 0.1181, 0.0389], ["As", 0.1243, 0.8819, 0.0358], ["As", 0.395, 0.6323, 0.0468], ["As", 0.6275, 0.3738, 0.0469], ["As", 0.8754, 0.1303, 0.0433], ["As", 0.6273, 0.8779, 0.0416], ["As", 0.888, 0.6378, 0.0467], ["In", 0.9721, 0.2873, 0.0045], ["In", 0.2131, 0.0369, 0.9837], ["In", 0.9838, 0.757, 0.9901], ["In", 0.2999, 0.4865, 0.0052], ["In", 0.5105, 0.2407, 0.0034], ["In", 0.7446, 0.0123, 0.9974], ["In", 0.5319, 0.7339, 0.9941], ["In", 0.7566, 0.5082, 0.0098], ["Ga", 0.0317, 0.7168, 0.7554], ["O", 0.7419, 0.5018, 0.8123], ["O", 0.3357, 0.4153, 0.4679], ["N", 0.8066, 0.6803, 0.5755], ["O", 0.7004, 0.8728, 0.8691], ["O", 0.7685, 0.3027, 0.8317], ["O", 0.7884, 0.0564, 0.9402], ["O", 0.7984, 0.4684, 0.5234], ["Ga", 0.3043, 0.3323, 0.9398], ["O", 0.5254, 0.2362, 0.8317], ["O", 0.6805, 0.6849, 0.495], ["O", 0.7625, 0.8318, 0.6721], ["O", 0.9269, 0.9305, 0.8872], ["O", 0.3558, 0.3224, 0.8889], ["O", 0.8656, 0.2406, 0.6887], ["O", 0.1281, 0.3486, 0.7487], ["O", 0.9023, 0.7886, 0.7381], ["O", 0.0741, 0.776, 0.8004], ["Ga", 0.8785, 0.9846, 0.5256], ["Ga", 0.1421, 0.4905, 0.7297], ["O", 0.2523, 0.6947, 0.8987], ["Ga", 0.5243, 0.1088, 0.6714], ["O", 0.9028, 0.2821, 0.7667], ["Ga", 0.3452, 0.6716, 0.7879], ["Ga", 0.2378, 0.3769, 0.5628], ["O", 0.8825, 0.6409, 0.6712], ["N", 0.1184, 0.2041, 0.8699], ["O", 0.5544, 0.6444, 0.5614], ["N", 0.3749, 0.9142, 0.6177], ["O", 0.8197, 0.0143, 0.6337], ["O", 0.0031, 0.8735, 0.6593], ["O", 0.062, 0.1624, 0.7046], ["O", 0.0303, 0.5365, 0.9113], ["Ga", 0.0825, 0.167, 0.5116], ["N", 0.0878, 0.7321, 0.5476], ["O", 0.242, 0.898, 0.5079], ["Ga", 0.8074, 0.9885, 0.8596], ["Ga", 0.7312, 0.3623, 0.615], ["O", 0.9071, 0.0965, 0.8341], ["Ga", 0.5608, 0.5452, 0.6019], ["Ga", 0.2869, 0.5441, 0.4927], ["Ga", 0.5423, 0.6255, 0.5091], ["Ga", 0.8988, 0.3796, 0.4928], ["O", 0.58, 0.4552, 0.8616], ["Ga", 0.9025, 0.787, 0.6839], ["O", 0.9176, 0.8976, 0.5705], ["O", 0.4858, 0.0879, 0.7699], ["Ga", 0.3001, 0.0205, 0.4845], ["O", 0.4534, 0.7282, 0.7559], ["O", 0.8912, 0.8969, 0.979], ["Ga", 0.3596, 0.7316, 0.8632], ["O", 0.8463, 0.4619, 0.8935], ["Ga", 0.7559, 0.7456, 0.8469], ["Ga", 0.0427, 0.0552, 0.7435], ["Ga", 0.4519, 0.1929, 0.5337], ["O", 0.6059, 0.0503, 0.6272], ["O", 0.1833, 0.6437, 0.4727], ["O", 0.2884, 0.8144, 0.695], ["Ga", 0.9366, 0.7503, 0.5599], ["Ga", 0.8977, 0.6146, 0.8957], ["O", 0.7019, 0.0918, 0.8715], ["Ga", 0.0599, 0.0981, 0.8381], ["Ga", 0.2456, 0.9901, 0.6186], ["O", 0.2301, 0.2014, 0.949], ["O", 0.4012, 0.3595, 0.979], ["O", 0.5341, 0.0112, 0.9185], ["O", 0.1834, 0.9937, 0.6691], ["O", 0.4529, 0.4619, 0.6251], ["O", 0.8557, 0.9124, 0.4768], ["Ga", 0.6589, 0.745, 0.5853], ["O", 0.7124, 0.118, 0.7897], ["Ga", 0.8096, 0.5977, 0.6239], ["N", 0.6538, 0.0946, 0.7021], ["Ga", 0.1405, 0.8701, 0.6941], ["O", 0.2868, 0.9365, 0.9387], ["O", 0.7322, 0.6435, 0.8876], ["O", 0.5257, 0.4584, 0.7031], ["Ga", 0.5732, 0.5633, 0.8208], ["O", 0.0986, 0.9506, 0.836], ["O", 0.0059, 0.2881, 0.9435], ["N", 0.0304, 0.0159, 0.5114], ["N", 0.6534, 0.644, 0.6306], ["Ga", 0.3616, 0.0424, 0.7417], ["Ga", 0.6395, 0.4584, 0.7377], ["O", 0.4461, 0.1037, 0.5775], ["O", 0.9995, 0.4259, 0.6934], ["Ga", 0.9067, 0.536, 0.7096], ["O", 0.8638, 0.3946, 0.4399], ["Ga", 0.3888, 0.9865, 0.9004], ["O", 0.6382, 0.4257, 0.5793], ["O", 0.5576, 0.8592, 0.6708], ["O", 0.6524, 0.1248, 0.4588], ["Ga", 0.2731, 0.7838, 0.9455], ["O", 0.8344, 0.4549, 0.6305], ["O", 0.7587, 0.29, 0.4949], ["Ga", 0.9129, 0.2213, 0.6388], ["Ga", 0.5139, 0.3704, 0.6618], ["O", 0.3689, 0.2959, 0.5621], ["Ga", 0.9741, 0.9645, 0.6165], ["Ga", 0.0904, 0.4568, 0.642], ["O", 0.2771, 0.1669, 0.7273], ["O", 0.8942, 0.0339, 0.7514], ["O", 0.1136, 0.9273, 0.7437], ["O", 0.2854, 0.7796, 0.8184], ["Ga", 0.2684, 0.2085, 0.8626], ["Ga", 0.5059, 0.3237, 0.8766], ["Ga", 0.5858, 0.8769, 0.9029], ["Ga", 0.4061, 0.872, 0.6682], ["Ga", 0.3153, 0.5276, 0.6411], ["O", 0.6238, 0.1376, 0.9786], ["O", 0.4029, 0.647, 0.4904], ["O", 0.287, 0.6415, 0.6083], ["O", 0.6317, 0.8043, 0.9459], ["O", 0.7901, 0.4832, 0.736], ["Ga", 0.9868, 0.8423, 0.8412], ["O", 0.2303, 0.4032, 0.615], ["O", 0.2985, 0.9848, 0.7831], ["O", 0.6447, 0.7019, 0.8123], ["Ga", 0.1142, 0.2109, 0.6035], ["O", 0.8491, 0.8798, 0.8171], ["Ga", 0.9903, 0.2948, 0.7209], ["Ga", 0.2047, 0.2341, 0.7703], ["N", 0.3545, 0.0828, 0.8626], ["N", 0.6729, 0.8961, 0.7554], ["Ga", 0.6676, 0.1917, 0.8348], ["N", 0.7578, 0.0614, 0.5425], ["Ga", 0.9435, 0.4183, 0.9314], ["O", 0.4434, 0.8433, 0.8835], ["Ga", 0.7935, 0.6158, 0.5238], ["Ga", 0.6027, 0.7651, 0.7645], ["Ga", 0.7002, 0.9699, 0.6667], ["Ga", 0.6412, 0.7344, 0.6743], ["O", 0.14, 0.711, 0.9611], ["O", 0.6554, 0.3191, 0.6603], ["O", 0.3947, 0.627, 0.681], ["O", 0.0565, 0.0584, 0.9492], ["Ga", 0.1196, 0.8973, 0.539], ["O", 0.427, 0.1008, 0.4938], ["O", 0.0888, 0.1408, 0.7851], ["Ga", 0.8228, 0.8973, 0.7643], ["O", 0.1021, 0.7284, 0.7077], ["O", 0.9972, 0.1149, 0.6133], ["Ga", 0.1622, 0.6283, 0.5821], ["Ga", 0.3704, 0.2098, 0.6078], ["O", 0.8789, 0.42, 0.98], ["O", 0.9114, 0.7104, 0.8546], ["O", 0.1251, 0.9469, 0.5902], ["Ga", 0.2505, 0.6642, 0.6995], ["Ga", 0.6464, 0.1248, 0.9241], ["Ga", 0.7335, 0.432, 0.8603], ["O", 0.9851, 0.2587, 0.4921], ["Ga", 0.4809, 0.6009, 0.7233], ["O", 0.0477, 0.5572, 0.605], ["O", 0.3063, 0.2367, 0.8085], ["Ga", 0.5014, 0.9638, 0.5951], ["O", 0.5645, 0.4791, 0.4954], ["Ga", 0.6606, 0.3888, 0.5238], ["Ga", 0.0965, 0.1838, 0.9221], ["O", 0.6273, 0.664, 0.7209], ["O", 0.7932, 0.2288, 0.6052], ["O", 0.3943, 0.72, 0.962], ["Ga", 0.6247, 0.0401, 0.7544], ["O", 0.1447, 0.2523, 0.5535], ["O", 0.2069, 0.1454, 0.4787], ["O", 0.679, 0.3126, 0.7478], ["N", 0.2397, 0.1544, 0.6276], ["Ga", 0.2017, 0.1396, 0.6816], ["Ga", 0.9249, 0.9841, 0.9378], ["O", 0.3737, 0.9292, 0.4497], ["O", 0.2574, 0.599, 0.7522], ["O", 0.2213, 0.5096, 0.5392], ["O", 0.0106, 0.4991, 0.4882], ["O", 0.9089, 0.7005, 0.5038], ["O", 0.425, 0.6223, 0.8323], ["O", 0.0332, 0.3134, 0.6303], ["O", 0.4175, 0.0178, 0.6931], ["O", 0.6075, 0.2665, 0.9087], ["Ga", 0.1898, 0.8896, 0.7973], ["Ga", 0.7202, 0.2384, 0.7025], ["Ga", 0.1631, 0.5924, 0.9269], ["Ga", 0.055, 0.6367, 0.503], ["Ga", 0.742, 0.0837, 0.5946], ["Ga", 0.693, 0.1556, 0.5088], ["O", 0.0128, 0.5675, 0.7488], ["O", 0.6537, 0.6086, 0.9772], ["O", 0.8769, 0.6779, 0.945], ["O", 0.4503, 0.234, 0.6537], ["O", 0.6114, 0.88, 0.5759], ["Ga", 0.8609, 0.1471, 0.7873], ["O", 0.5877, 0.2505, 0.5312], ["Ga", 0.7919, 0.3822, 0.7825], ["O", 0.537, 0.5214, 0.7707], ["Ga", 0.725, 0.6884, 0.9395], ["Ga", 0.4209, 0.1263, 0.817], ["N", 0.1963, 0.5219, 0.6791], ["O", 0.2356, 0.4723, 0.9474]]}, "structure_after_r2scan": {"lattice_angstrom": [[12.219, 0.0, 0.0], [0.0, 12.219, 0.0], [0.0, 0.0, 34.501]], "sites_fractional": [["In", 0.9871, 0.9775, 0.4499], ["In", 0.252, 0.2645, 0.4416], ["In", 0.9833, 0.4894, 0.4285], ["In", 0.2822, 0.7698, 0.456], ["In", 0.5071, 0.0253, 0.4406], ["In", 0.7492, 0.2488, 0.4335], ["In", 0.4726, 0.4668, 0.4403], ["In", 0.7615, 0.7732, 0.4535], ["As", 0.1283, 0.3742, 0.3938], ["As", 0.3737, 0.139, 0.3964], ["As", 0.1293, 0.8684, 0.4058], ["As", 0.3776, 0.6313, 0.4015], ["As", 0.6166, 0.3744, 0.3953], ["As", 0.8845, 0.1141, 0.4002], ["As", 0.6254, 0.8746, 0.4033], ["As", 0.8671, 0.6466, 0.3999], ["In", 0.9972, 0.2437, 0.3538], ["In", 0.2456, 0.9985, 0.3571], ["In", 0.0051, 0.7574, 0.3554], ["In", 0.2578, 0.5087, 0.3541], ["In", 0.4991, 0.251, 0.3508], ["In", 0.7503, 0.9963, 0.3563], ["In", 0.5041, 0.7512, 0.3558], ["In", 0.7508, 0.507, 0.3555], ["As", 0.125, 0.125, 0.3099], ["As", 0.375, 0.375, 0.3099], ["As", 0.125, 0.625, 0.3099], ["As", 0.375, 0.875, 0.3099], ["As", 0.625, 0.125, 0.3099], ["As", 0.875, 0.375, 0.3099], ["As", 0.625, 0.625, 0.3099], ["As", 0.875, 0.875, 0.3099], ["In", 0.0, 0.0, 0.2656], ["In", 0.25, 0.25, 0.2656], ["In", 0.0, 0.5, 0.2656], ["In", 0.25, 0.75, 0.2656], ["In", 0.5, 0.0, 0.2656], ["In", 0.75, 0.25, 0.2656], ["In", 0.5, 0.5, 0.2656], ["In", 0.75, 0.75, 0.2656], ["As", 0.125, 0.375, 0.2213], ["As", 0.375, 0.125, 0.2213], ["As", 0.125, 0.875, 0.2213], ["As", 0.375, 0.625, 0.2213], ["As", 0.625, 0.375, 0.2213], ["As", 0.875, 0.125, 0.2213], ["As", 0.625, 0.875, 0.2213], ["As", 0.875, 0.625, 0.2213], ["In", 0.0, 0.25, 0.1771], ["In", 0.25, 0.0, 0.1771], ["In", 0.0, 0.75, 0.1771], ["In", 0.25, 0.5, 0.1771], ["In", 0.5, 0.25, 0.1771], ["In", 0.75, 0.0, 0.1771], ["In", 0.5, 0.75, 0.1771], ["In", 0.75, 0.5, 0.1771], ["As", 0.125, 0.125, 0.1328], ["As", 0.375, 0.375, 0.1328], ["As", 0.125, 0.625, 0.1328], ["As", 0.375, 0.875, 0.1328], ["As", 0.625, 0.125, 0.1328], ["As", 0.875, 0.375, 0.1328], ["As", 0.625, 0.625, 0.1328], ["As", 0.875, 0.875, 0.1328], ["In", 0.004, 0.9973, 0.0858], ["In", 0.2462, 0.2518, 0.0855], ["In", 0.0072, 0.4974, 0.0884], ["In", 0.2428, 0.7592, 0.0859], ["In", 0.4927, 0.0013, 0.0856], ["In", 0.7541, 0.245, 0.0898], ["In", 0.5072, 0.4915, 0.0918], ["In", 0.7451, 0.7582, 0.0877], ["As", 0.1413, 0.3948, 0.04], ["As", 0.3559, 0.1148, 0.0385], ["As", 0.115, 0.8714, 0.0357], ["As", 0.3932, 0.6288, 0.0515], ["As", 0.6243, 0.3657, 0.0469], ["As", 0.8763, 0.1288, 0.0425], ["As", 0.6192, 0.8768, 0.0402], ["As", 0.8812, 0.6329, 0.0479], ["In", 0.9767, 0.2915, 0.0075], ["In", 0.2027, 0.0231, 0.9852], ["In", 0.9671, 0.7427, 0.9893], ["In", 0.3185, 0.5143, 0.9948], ["In", 0.5007, 0.2399, 0.0034], ["In", 0.7376, 0.0151, 0.9983], ["In", 0.5183, 0.7202, 0.9962], ["In", 0.751, 0.5024, 0.011], ["Ga", 0.0158, 0.7031, 0.7565], ["O", 0.7203, 0.4822, 0.8156], ["O", 0.3245, 0.4096, 0.4687], ["N", 0.7934, 0.6701, 0.5768], ["O", 0.6876, 0.8557, 0.8707], ["O", 0.751, 0.2834, 0.8323], ["O", 0.7804, 0.0483, 0.94], ["O", 0.7851, 0.4603, 0.5254], ["Ga", 0.2894, 0.3225, 0.9416], ["O", 0.5044, 0.2145, 0.8322], ["O", 0.6666, 0.6772, 0.496], ["O", 0.7469, 0.8202, 0.6735], ["O", 0.9135, 0.9133, 0.8879], ["O", 0.3412, 0.3037, 0.8906], ["O", 0.8494, 0.2268, 0.6902], ["O", 0.1113, 0.3349, 0.7505], ["O", 0.8874, 0.7762, 0.7393], ["O", 0.0602, 0.7608, 0.8014], ["Ga", 0.8664, 0.9762, 0.5264], ["Ga", 0.1233, 0.4757, 0.7306], ["O", 0.2383, 0.6822, 0.8981], ["Ga", 0.5087, 0.0955, 0.6719], ["O", 0.8855, 0.2681, 0.7682], ["Ga", 0.3311, 0.6579, 0.7882], ["Ga", 0.2249, 0.3663, 0.5638], ["O", 0.8668, 0.6281, 0.6727], ["N", 0.1034, 0.1887, 0.8715], ["O", 0.5418, 0.6334, 0.5625], ["N", 0.3589, 0.9021, 0.6186], ["O", 0.8045, 0.0024, 0.6346], ["O", 0.9865, 0.8629, 0.6609], ["O", 0.0458, 0.1494, 0.7062], ["O", 0.0116, 0.5226, 0.9102], ["Ga", 0.0704, 0.157, 0.5126], ["N", 0.0736, 0.7228, 0.5486], ["O", 0.2306, 0.8909, 0.5095], ["Ga", 0.7942, 0.9713, 0.8603], ["Ga", 0.7169, 0.3496, 0.6164], ["O", 0.892, 0.0813, 0.8355], ["Ga", 0.5469, 0.5341, 0.6029], ["Ga", 0.2738, 0.5368, 0.4937], ["Ga", 0.5289, 0.6173, 0.51], ["Ga", 0.8862, 0.3719, 0.495], ["O", 0.5583, 0.44, 0.8622], ["Ga", 0.887, 0.7741, 0.685], ["O", 0.9015, 0.8877, 0.5715], ["O", 0.47, 0.0701, 0.7706], ["Ga", 0.2891, 0.0126, 0.4855], ["O", 0.4388, 0.7145, 0.7561], ["O", 0.8812, 0.8862, 0.9796], ["Ga", 0.3464, 0.7193, 0.8628], ["O", 0.8246, 0.4435, 0.8956], ["Ga", 0.7403, 0.7296, 0.8472], ["Ga", 0.026, 0.0419, 0.7449], ["Ga", 0.4405, 0.1833, 0.5356], ["O", 0.5907, 0.0375, 0.6283], ["O", 0.1708, 0.6368, 0.4738], ["O", 0.2724, 0.8008, 0.6959], ["Ga", 0.9222, 0.7414, 0.5604], ["Ga", 0.876, 0.5971, 0.8959], ["O", 0.6859, 0.0712, 0.8714], ["Ga", 0.0445, 0.0836, 0.8396], ["Ga", 0.2297, 0.9785, 0.6199], ["O", 0.2178, 0.1907, 0.9511], ["O", 0.3976, 0.361, 0.9759], ["O", 0.5219, 0.0001, 0.9197], ["O", 0.1687, 0.9813, 0.6706], ["O", 0.4377, 0.4511, 0.6259], ["O", 0.8453, 0.906, 0.4775], ["Ga", 0.6456, 0.7335, 0.5863], ["O", 0.6956, 0.1026, 0.7908], ["Ga", 0.7956, 0.5855, 0.6246], ["N", 0.6373, 0.0812, 0.7031], ["Ga", 0.1249, 0.8578, 0.6953], ["O", 0.2809, 0.9158, 0.9421], ["O", 0.7128, 0.628, 0.8879], ["O", 0.5125, 0.4464, 0.7029], ["Ga", 0.5616, 0.5467, 0.8213], ["O", 0.0832, 0.9361, 0.8368], ["O", 0.998, 0.2789, 0.9455], ["N", 0.0188, 0.0062, 0.5132], ["N", 0.6395, 0.6324, 0.6315], ["Ga", 0.3458, 0.0304, 0.7418], ["Ga", 0.6242, 0.4449, 0.7382], ["O", 0.4302, 0.0913, 0.5787], ["O", 0.9836, 0.4118, 0.6954], ["Ga", 0.8893, 0.5216, 0.7106], ["O", 0.855, 0.387, 0.4421], ["Ga", 0.3762, 0.9711, 0.9025], ["O", 0.6246, 0.4148, 0.581], ["O", 0.5404, 0.8451, 0.672], ["O", 0.642, 0.1172, 0.4596], ["Ga", 0.2586, 0.7644, 0.9457], ["O", 0.8182, 0.443, 0.6331], ["O", 0.7447, 0.2827, 0.4959], ["Ga", 0.898, 0.2091, 0.6402], ["Ga", 0.4993, 0.3578, 0.6618], ["O", 0.3556, 0.285, 0.5639], ["Ga", 0.9592, 0.9527, 0.6175], ["Ga", 0.0747, 0.4452, 0.6424], ["O", 0.2607, 0.1547, 0.7283], ["O", 0.878, 0.0206, 0.753], ["O", 0.1002, 0.9152, 0.7452], ["O", 0.2738, 0.7697, 0.818], ["Ga", 0.2535, 0.1922, 0.8645], ["Ga", 0.4874, 0.3077, 0.8755], ["Ga", 0.5725, 0.8655, 0.9037], ["Ga", 0.3896, 0.8586, 0.6689], ["Ga", 0.2991, 0.5152, 0.6421], ["O", 0.6152, 0.1388, 0.9767], ["O", 0.3886, 0.6406, 0.493], ["O", 0.2693, 0.6297, 0.6099], ["O", 0.6079, 0.786, 0.9463], ["O", 0.7743, 0.4714, 0.7388], ["Ga", 0.9718, 0.8257, 0.842], ["O", 0.2147, 0.3922, 0.616], ["O", 0.2832, 0.9771, 0.7845], ["O", 0.6314, 0.6865, 0.8121], ["Ga", 0.0989, 0.1998, 0.6045], ["O", 0.8345, 0.8646, 0.8177], ["Ga", 0.9731, 0.2807, 0.7228], ["Ga", 0.1879, 0.2197, 0.7716], ["N", 0.3355, 0.0631, 0.8642], ["N", 0.6574, 0.882, 0.7563], ["Ga", 0.6476, 0.1738, 0.8361], ["N", 0.7444, 0.0513, 0.5433], ["Ga", 0.928, 0.4039, 0.9319], ["O", 0.4296, 0.8276, 0.8855], ["Ga", 0.7786, 0.6073, 0.5247], ["Ga", 0.5882, 0.7503, 0.7647], ["Ga", 0.6861, 0.9588, 0.6678], ["Ga", 0.6262, 0.7225, 0.675], ["O", 0.1221, 0.6969, 0.9598], ["O", 0.6403, 0.305, 0.6615], ["O", 0.3767, 0.6119, 0.6822], ["O", 0.0476, 0.0426, 0.9492], ["Ga", 0.1076, 0.8872, 0.5399], ["O", 0.4132, 0.0969, 0.4946], ["O", 0.0722, 0.1267, 0.7865], ["Ga", 0.807, 0.8842, 0.7652], ["O", 0.0859, 0.7163, 0.7087], ["O", 0.9835, 0.103, 0.6155], ["Ga", 0.1469, 0.6163, 0.5822], ["Ga", 0.3544, 0.1969, 0.609], ["O", 0.8723, 0.4141, 0.9815], ["O", 0.8944, 0.694, 0.8551], ["O", 0.1098, 0.9354, 0.5915], ["Ga", 0.2336, 0.6506, 0.7008], ["Ga", 0.639, 0.1153, 0.9233], ["Ga", 0.7105, 0.4055, 0.8636], ["O", 0.9683, 0.2483, 0.4962], ["Ga", 0.4665, 0.5876, 0.7236], ["O", 0.0318, 0.547, 0.606], ["O", 0.2883, 0.2184, 0.81], ["Ga", 0.4857, 0.9513, 0.596], ["O", 0.5518, 0.4702, 0.497], ["Ga", 0.6476, 0.3795, 0.5251], ["Ga", 0.0837, 0.1715, 0.924], ["O", 0.6128, 0.6503, 0.7213], ["O", 0.7786, 0.2163, 0.6066], ["O", 0.3681, 0.6818, 0.9664], ["Ga", 0.6091, 0.0259, 0.7552], ["O", 0.1329, 0.2408, 0.5548], ["O", 0.1935, 0.136, 0.4791], ["O", 0.6621, 0.2993, 0.7487], ["N", 0.2239, 0.1421, 0.6288], ["Ga", 0.1848, 0.1277, 0.6826], ["Ga", 0.9148, 0.9708, 0.9381], ["O", 0.3659, 0.9215, 0.4517], ["O", 0.24, 0.5872, 0.7532], ["O", 0.2088, 0.4997, 0.5405], ["O", 0.9989, 0.4905, 0.4903], ["O", 0.8941, 0.6924, 0.5048], ["O", 0.4114, 0.6097, 0.8323], ["O", 0.0175, 0.3022, 0.6313], ["O", 0.4011, 0.0053, 0.6933], ["O", 0.6077, 0.2557, 0.9017], ["Ga", 0.1752, 0.8778, 0.7983], ["Ga", 0.7039, 0.2244, 0.7037], ["Ga", 0.1437, 0.5797, 0.9248], ["Ga", 0.0418, 0.6296, 0.5035], ["Ga", 0.7267, 0.0714, 0.5955], ["Ga", 0.6813, 0.1475, 0.5096], ["O", 0.996, 0.5548, 0.7496], ["O", 0.6387, 0.5951, 0.9791], ["O", 0.8568, 0.6627, 0.9451], ["O", 0.4349, 0.2215, 0.6549], ["O", 0.5968, 0.8684, 0.5772], ["Ga", 0.8438, 0.1337, 0.7893], ["O", 0.5765, 0.24, 0.5339], ["Ga", 0.7733, 0.3665, 0.7844], ["O", 0.5217, 0.5069, 0.7712], ["Ga", 0.7049, 0.6728, 0.9397], ["Ga", 0.3988, 0.1033, 0.8175], ["N", 0.1788, 0.5089, 0.6803], ["O", 0.2244, 0.4652, 0.9453]]}, "definitions": "The barrier for holes is the channel's valence edge less the insulator's, and that for electrons is the insulator's conduction edge less the channel's. By our own rule, the glass's valence edge passes over one filled level for every 20 anions, which in oxides usually puts it 0.2 to 0.7 eV under the highest, and with nitrogen can put it further. Its conduction edge passes over up to as many empty levels that are spread over fewer than ten atoms.", "run_times": ["r²SCAN and HSE06 on the channel's crystal in our DFT code (8 atoms): 52 s on 16 vCPUs (AMD EPYC).", "melt, quench and vibrations of the glass with PET-MAD, 6 runs (124 atoms): 2,705 to 3,780 s each on 4 vCPUs (AMD EPYC).", "r²SCAN relaxation of the glass in our DFT code, 6 runs (124 atoms): 162 to 2,187 s each on 16 vCPUs (AMD EPYC, Intel Xeon).", "levels of the glass in our DFT code, once with HSE06 and twice with dielectric-dependent PBE0, 6 runs (124 atoms): 413 to 1,172 s each on 16 vCPUs (AMD EPYC, Intel Xeon).", "melt and quench of the insulator on the channel with PET-MAD, 10 runs (284 atoms): 1,095 to 2,236 s each on 16 vCPUs (AMD EPYC, Intel Xeon).", "r²SCAN relaxation of the stack in our DFT code, 10 runs (284 atoms): 265 to 1,546 s each on 16 vCPUs (AMD EPYC, Intel Xeon)."]}